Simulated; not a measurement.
{"formula": "NiFe2S4", "space_group": "Fd-3m", "property": "electric field gradients and quadrupole couplings", "method": {"name": "r²SCAN", "program": "our DFT code", "known_error": "In our tests on 74 crystals, none a known magnet or with a U, 83 quadrupole couplings lay typically 10% from the measured ones, but small ones can be far off, and in four salts with nearly degenerate d orbitals Fe's Mössbauer splittings were mostly 1.6 to 3 times too large."}, "notes": ["The gradients are for atoms at rest. Vzz is the tensor's principal value of largest size. A coupling is the size of eQVzz/h, for the isotope's tabulated quadrupole moment Q (Stone, IAEA, INDC(NDS)-0833, 2021).", "The gradient at Ni is less sure than the known error says. In our repeats of gradients over 0.3 × 10²¹ V/m² that passed our other checks, our DFT code's and VASP's sizes differed by over a quarter at 17 of 48 sites of Ni and 12 of 44 of Ir, against 4% of all others.", "The remaining notes are on the crystal's structure and ground state.", "Without a U, r²SCAN can turn an insulating sulfide or selenide with moments into a metal, as r²SCAN did GaV₄S₈ in our tests, though most such metals had no gap in HSE06 either.", "r²SCAN can give a metal moments that are too large, or that the real one lacks, and can choose the wrong order."], "caution": "Some of these results are doubtful; see the notes after them.", "values": {"sites": {"Ni": {"Vzz_1e21_V_per_m2": -0.36, "asymmetry": 0.0, "isotope": "61Ni", "quadrupole_coupling_size_MHz": 1.41, "highest_NQR_line_MHz": 0.704}, "Fe": {"Vzz_1e21_V_per_m2": -5.95, "asymmetry": 0.26}, "S": {"Vzz_1e21_V_per_m2": -0.96, "asymmetry": 0.27, "isotope": "33S", "quadrupole_coupling_size_MHz": 1.6, "highest_NQR_line_MHz": 0.811}}}, "structure": {"origin_choice": 2, "cell": {"a": 9.416}, "sites": [["Ni", "8a", 0.125, 0.125, 0.125], ["Fe", "16d", 0.5, 0.5, 0.5], ["S", "32e", 0.2565, 0.2565, 0.2565]], "relaxed_in": "r²SCAN", "starting_structure": "a guess, made by putting other elements into another crystal's structure, and relaxing or resizing it with learned potentials"}, "ground_state": {"method": "r²SCAN", "program": "our DFT code", "energy_above_hull_meV_per_atom": 67, "magnetic_order": "antiferromagnetic"}, "notes_on_the_results": {"notes": ["By Löwdin's projections, S's p orbital along the axis of Vzz holds 1.54 electrons, and the two across it 1.51 each on average. These counts move charge from anions to cations, so they compare only between sites with like neighbours, and to about 0.03 electron. In our tests an imbalance of under 0.2 electron followed the gradient poorly.", "At Ni and Fe, a coarser mesh of k-points may change the gradient by up to a quarter, or by 0.04 × 10²¹ V/m² where it is small.", "The gradients are those of the magnetic state, whose order, uneven filling of the orbitals or slight distortion can give a site a gradient or an asymmetry that the structure's symmetry forbids. Where it makes a site's atoms differ, the largest is given. Vzz runs from −0.96 to −0.50 at S and from −0.36 to −0.09 at Ni. An NQR line leaves out the hyperfine field of that order, which would split it.", "The remaining notes are on the crystal's structure and ground state.", "In its magnetic order, a distortion shifts atoms by up to 0.08 Å, which is averaged out in the structure that is given."]}, "run_times": {"this_property": ["Our DFT code, r²SCAN single point with electric field gradients, 2 runs (28 atoms, spin-polarised): 60 s (150 k-points) and 92 s (256 k-points) on 16 vCPUs (AMD EPYC).", "Our DFT code, r²SCAN single point (28 atoms, 216 k-points, spin-polarised): 74 s on 16 vCPUs (AMD EPYC).", "Together these used 60 vCPU-minutes."]}}